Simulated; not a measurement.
{"formula": "Co3Ir", "space_group": "P6_3/mmc", "property": "plasma frequency and Fermi velocity", "method": {"name": "r²SCAN", "program": "The DFT code and BoltzTraP2 26.3.1", "known_error": "In our tests on 28 metals, its plasma frequencies missed the measured ones by 13% in the median and were mostly too high, most of all in the magnets Fe and FeSn, at 1.7 and 2.6 times the measured."}, "notes": ["BoltzTraP2 interpolated the bands from 444 irreducible k-points. The sums over the Fermi surface are at 300 K, without spin–orbit coupling. The plasma frequency is Drude's, unscreened. All electrons are taken to have one mean free path λ, which isn't calculated. Correlations that make electrons heavier are left out.", "These are the figures of the magnetic order that is given, and can change much with that order.", "The remaining notes are on the crystal's structure and ground state.", "r²SCAN puts the magnetic metals Cr, Fe and Co too low in energy beside many of their compounds, so one that has been made can seem unstable, most of all where that element is among its competing phases.", "The magnetic orders were compared without spin–orbit coupling, which is strong on Ir, and can change which is lowest.", "r²SCAN can give a metal moments that are too large, or that the real one lacks, and can choose the wrong order."], "values": {"plasma_frequency_eV": 5.43, "rms_fermi_velocity_1e5_m_per_s": 4.2, "resistivity_times_mean_free_path_1e-16_ohm_m2": 8.34, "lowest_plasma_frequency_eV": 5.06, "highest_plasma_frequency_eV": 6.11, "resistivity_times_mean_free_path_along_best_axis_1e-16_ohm_m2": 5.98, "resistivity_times_mean_free_path_along_worst_axis_1e-16_ohm_m2": 10.4, "spin_polarisation_of_current_percent": 29}, "structure": {"cell": {"a": 5.144, "c": 4.113}, "sites": [["Co", "6h", 0.8377, 0.6754, 0.25], ["Ir", "2c", "1/3", "2/3", 0.25]], "relaxed_in": "r²SCAN", "starting_structure": "a calculated one from the Open Quantum Materials Database"}, "ground_state": {"method": "r²SCAN", "program": "dft", "energy_above_hull_meV_per_atom": 16, "magnetic_order": "ferromagnetic"}, "notes_on_the_results": {"notes": ["The plasma frequency is 5.06 eV in the ab plane and 6.11 along c, with a root mean square of 5.43.", "The resistivity times λ is 10.4 × 10⁻¹⁶ Ω m² in the ab plane and 5.98 along c, with a harmonic mean of 8.34.", "The mean plasma frequency is 4.37 eV for the majority spin and 3.23 eV for the minority spin, which add in squares. In these sums the two spins have 0.16 and 0.60 states per eV and atom, with root-mean-square velocities of 7.44 and 2.81 × 10⁵ m/s. With one relaxation time, the current's spin polarisation is 29%, in favour of the majority spin."]}, "run_times": {"this_property": ["r²SCAN single point with band energies, 5 runs (8 atoms, 1,200 k-points, spin-polarised): from 16 s (bands at 189 k-points) to 28 s (bands at 320 k-points) on 16 vCPUs (AMD EPYC), summing to 1.9 min.", "BoltzTraP2, band interpolation and Boltzmann transport, 3 runs (8 atoms): from 22 s (20 bands, 72 irreducible k-points) to 40 s (21 bands, 444 irreducible k-points) on 4 vCPUs (AMD EPYC), summing to 92 s.", "Together these used 36 vCPU-minutes."]}}